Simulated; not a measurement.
{"formula": "MoSi2", "space_group": "I4/mmm", "property": "relaxed structure and ground state", "method": {"name": "PBE", "program": "VASP 6.6.1", "in_general": "The crystal is relaxed with density functional theory in VASP, a plane-wave PAW code, using PBE, a GGA functional, with spin. DFT starts from a learned potential's guess (PET-MAD or PET-OMat) where that lies near the starting structure, and from the starting structure too where the guess goes far. A few collinear magnetic orders are tried wherever a moment survives, and the relaxation keeps the starting symmetry unless such an order lowers it. All this is at 0 K, for perfectly ordered crystals, without zero-point energy, spin–orbit coupling, a Hubbard U or long-range dispersion forces. VASP gives the energies, forces and stresses, and our own optimiser moves the atoms and the cell, with the stress corrected for the finite cutoff."}, "structure": {"cell": {"a": 3.217, "c": 7.873}, "sites": [["Mo", "2a", 0, 0, 0], ["Si", "4e", 0, 0, 0.3351]], "relaxed_in": "PBE", "starting_structure": "a measured one from the Crystallography Open Database", "before_relaxation": {"space_group": "I4/mmm", "cell": {"a": 3.2, "c": 7.861}, "sites": [["Mo", "2a", 0, 0, 0], ["Si", "4e", 0, 0, 0.333]]}}, "values": {"volume_Å3_per_atom": 13.58, "density_g_per_cm3": 6.2, "formation_energy_eV_per_atom": -0.494, "band_gap_eV": 0.0, "magnetic_order": "none"}, "measured": ["Measured at an unlisted temperature: a = 3.200 Å and c = 7.861 Å (Zeitschrift für Physikalische Chemie (Leipzig) 128, 39, 1927; COD 1010282). Cells that old were often given in kX units, and so may be 0.2% too short. The relaxed volume is 1.2% larger. In the measured cell, the relaxed fractional coordinates put every atom within 0.02 Å of its measured place."], "notes_on_the_results": {"notes": ["Relaxed MoSi₂: space group I4/mmm, 3 atoms in the primitive cell, 13.58 Å³ per atom, 6.20 g/cm³", "Neighbours: Mo has 10 Si (8 at 2.62 and 2 at 2.64 Å) and 4 Mo at 3.22 Å. Si has 5 Si (1 at 2.60 and 4 at 2.64 Å) and 5 Mo (4 at 2.62 and 1 at 2.64 Å).", "Formation energy: −0.494 eV per atom, from bcc Mo (space group Im-3m) and Si (space group Fd-3m).", "Magnetism: no moments. No lower state came from starting with parallel spins.", "Band gap (PBE): none, so it is a metal. Its electrons could fill whole bands, but these overlap the next by at least 0.92 eV. The density of states at the Fermi level, averaged over about 0.1 eV, is 0.08 per eV per atom."]}, "run_times": {"this_calculation": ["VASP, PBE single point, 3 runs (3 atoms, light settings): from 9 s (576 k-points) to 17 s (576 k-points, spin-polarised) on 16 vCPUs, summing to 39 s.", "The learned potential PET-OMat, finite-difference Hessian to precondition DFT's relaxation, 2 runs (3 atoms): 12 s each on 4 vCPUs (Intel Xeon).", "VASP, PBE relaxation, 2 runs (3 atoms): 26 s (512 k-points, 3 steps) and 29 s (3,087 k-points, 2 steps) on 16 vCPUs (AMD EPYC).", "VASP, PBE single point with band energies (3 atoms, 1,125 k-points, bands at 284 k-points): 23 s on 16 vCPUs (AMD EPYC).", "Together these used 33 vCPU-minutes."]}}